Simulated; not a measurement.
{"formula": "SrZn3Al2", "space_group": "Cmcm", "property": "electric field gradients and quadrupole couplings", "method": {"name": "r²SCAN", "program": "dft", "known_error": "In our tests on 74 crystals, 83 quadrupole couplings of various elements lay typically 10% from the measured ones, and within 25% four times in five, though small ones can be far off."}, "notes": ["The gradients are for atoms at rest. Vzz is the tensor's principal value of largest size. A coupling is the size of eQVzz/h, for the isotope's tabulated quadrupole moment Q (Stone, IAEA, INDC(NDS)-0833, 2021). A site's number counts its element's sites in the structure's order."], "caution": "Some of these results are doubtful; see the notes after them.", "structure": {"cell": {"a": 10.245, "b": 8.33, "c": 5.492}, "sites": [["Sr", "4c", 0, 0.175, 0.25], ["Zn", "4c", 0, 0.5721, 0.25], ["Zn", "8g", 0.1737, 0.7832, 0.25], ["Al", "8e", 0.2888, 0, 0]], "relaxed_in": "r²SCAN", "starting_structure": "a calculated one from the Alexandria database"}, "values": {"sites": {"Sr": {"Vzz_1e21_V_per_m2": 2.16, "asymmetry": 0.21, "isotope": "87Sr", "quadrupole_coupling_size_MHz": 15.9, "highest_NQR_line_MHz": 2.65}, "Zn1": {"Vzz_1e21_V_per_m2": 3.19, "asymmetry": 0.4, "isotope": "67Zn", "quadrupole_coupling_size_MHz": 9.4, "highest_NQR_line_MHz": 2.74}, "Zn2": {"Vzz_1e21_V_per_m2": -4.33, "asymmetry": 0.29, "isotope": "67Zn", "quadrupole_coupling_size_MHz": 12.8, "highest_NQR_line_MHz": 3.77}, "Al": {"Vzz_1e21_V_per_m2": 0.95, "asymmetry": 0.07, "Vzz_axis": "at 86° to its shortest bond (to Zn)", "isotope": "27Al", "quadrupole_coupling_size_MHz": 3.38, "highest_NQR_line_MHz": 1.01}}}, "ground_state": {"method": "r²SCAN", "program": "dft", "energy_above_hull_meV_per_atom": 60, "magnetic_order": "none"}, "notes_on_the_results": {"notes": ["Among the atoms of Al, Vzz lies along 2 different directions.", "By Löwdin's projections, Al's p orbital along the axis of Vzz holds 0.88 electrons, and the two across it 1.03 each on average. These counts move charge from anions to cations, so they compare only between sites with like neighbours, and to about 0.03 electron. In our tests an imbalance of under 0.2 electron followed the gradient poorly.", "At Sr, Zn1 and Zn2, a coarser mesh of k-points may change the gradient by up to a quarter, or by 0.04 × 10²¹ V/m² where it is small."]}, "run_times": {"this_property": ["r²SCAN single point with electric field gradients (12 atoms, 768 k-points): 14 s on 16 vCPUs (AMD EPYC).", "r²SCAN single point with electric field gradients (12 atoms, 360 k-points): 24 s on 4 vCPUs (AMD EPYC).", "r²SCAN single point (12 atoms, 360 k-points): 34 s on 4 vCPUs (AMD EPYC).", "Together these used 7.6 vCPU-minutes."]}}